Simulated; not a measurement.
{"fragment": "CCHCHCHCC", "formula": "C6H3", "face": "Ir(211)", "about": "Part of a network of reactions for the thermal atomic layer deposition of Ir on itself. The slab was cut from the crystal at rev-vdW-DF2's lattice (a = 3.859 Å), and is 8.5 Å thick, with its lowest 50% of atoms held. It has (111) terraces three atoms wide, between (100) steps. In rev-vdW-DF2's tests of this slab with Cl, CO and an adatom, a finer k-mesh than the energies' moved an energy of adsorption by up to 0.008 eV (0.4%), a wider cell (where the site was the same) by 0.009 eV (0.5%), and more held layers by 0.02 eV (1.2%), where the percentages are of those energies' mean size.", "method": "Plane-wave PAW DFT. rev-vdW-DF2 made the structures and vibrations, from starts that learned potentials proposed, and r²SCAN+rVV10, optB88-vdW and RPBE are single points on those structures. optB88-vdW is close kin to rev-vdW-DF2, so their agreement shows little, and RPBE has no dispersion, so it binds large fragments too weakly. A star marks what is adsorbed. Each fragment is alone in its cell on a clean face, where a film that grows is crowded and rough. Energies are electronic, with no zero-point energy unless they say so. The slab is Ir72, with its lowest 36 atoms held, in a cell of 1.09 nm² by 25 Å, with a dipole correction. Its k-mesh is 2×2 shifted for structures and 3×3 shifted for energies, which are extrapolated from a Gaussian smearing of 0.2 eV. Each energy had a search for lower electronic states. rev-vdW-DF2's also tested for a magnet, and the other methods have spin only where it found one. Free molecules and solids were relaxed in rev-vdW-DF2 too, in cells and meshes of their own, and each method has one cutoff for them and the slab. Atoms count as bonded within 1.22 times the sum of their covalent radii plus 0.1 Å, and hollows of different stacking aren't told apart. Wavenumbers are with the slab held still, so by the reduced mass the stretch of a bond to one of its atoms is too low, by up to about half where that atom is much the lighter.", "search": "The learned potential PET-MAD relaxed 112 starts, which were made by docking it at random sites. It then tried 96 changes to the lowest. Another learned potential relaxed 144 more starts. DFT relaxed 5 of the proposed structures.", "known_errors": ["Against 9 binding energies of H, O and small molecules on Ru, Rh and Ir, derived from measurements, the mean absolute error was 0.33 eV (29% of the mean size) in rev-vdW-DF2, 0.49 (43%) in r²SCAN+rVV10, 0.33 (29%) in optB88-vdW and 0.29 (25%) in RPBE. In rev-vdW-DF2, all of them were too strong. RPBE's error is mostly that of NH₃ and two alkanes, which it binds too weakly or not at all. In rev-vdW-DF2, 7 differences between them of over 0.2 eV (0.61 on average) were 25% off, and 100% had the right sign. So rev-vdW-DF2 missed our pass mark (0.2 eV and 25%, with differences under 50% off and 85% right in sign). Trends between faces are barely tested. No measured case had a halogen, a precursor or a large ligand, or was on Mo or a compound.", "A random 75 early fragments were searched again, about three times as hard and from another seed. In rev-vdW-DF2 that found a state over 0.1 eV lower (3% of a mean formation energy) in 6 of them, by at most 0.8 eV. The larger ones among them had had about 50 to 65 starts on PET-MAD, where later ones have 112."], "first_starts_that_became_something_else_on_PET-MAD": {"cyclo[C(C)CCHCHCH]*": 2, "cyclo[CCCCHCHCH]*": 1, "CCCHCHCC* + H*": 1}, "formation_energy_eV": {"reaction": "6 CH4(g) → CCHCHCHCC* + 10.5 H2(g)", "rev-vdW-DF2": 5.71, "r²SCAN+rVV10": 6.24, "optB88-vdW": 6.03, "RPBE": 7.91, "range": "2.20 eV, 34% of their mean size (0.53 eV without RPBE)", "signs": "agree"}, "in_rev-vdW-DF2": {"bonded": "C to 3 Ir (×2); C to 2 Ir; C to 1 Ir (×3)", "bonds_to_the_slab_Å": {"C1–Ir(s)": [2.03, 2.04, 2.08], "C2–Ir(s)": [2.08, 2.26], "C3–Ir(s)": [2.14], "C5–Ir(s)": [2.35], "C7–Ir(s)": [2.31], "C9–Ir(s)": [2.0, 2.04, 2.06]}, "own_bonds_Å": {"C1–C2": 1.44, "C2–C3": 1.46, "C3–H4": 1.09, "C3–C5": 1.45, "C5–H6": 1.09, "C5–C7": 1.46, "C7–H8": 1.1, "C7–C9": 1.46}, "bader_charge_e": -0.87, "bader_charges_e": {"C1": -0.35, "C2": -0.19, "C3": -0.06, "H4": 0.07, "C5": -0.07, "H6": 0.06, "C7": -0.06, "H8": 0.07, "C9": -0.35}, "work_function_eV": {"clean": 5.53, "with_it": 4.82}, "d_band_centre_of_the_bonded_atoms_when_clean_eV": -2.12, "largest_move_of_a_slab_atom_Å": 0.2, "wavenumbers_cm-1": "202 226 304 335 409 417 438 466 482 528 549 655 767 803 832 851 925 959 1115 1176 1279 1328 1346 1385 2999 3043 3057", "poses_and_their_eV_above_it_on_the_structures_mesh": [["C to 3 Ir (×2); C to 2 Ir; C to 1 Ir (×3)", 0.0], ["C to 4 Ir; C to 1 Ir; C to 3 Ir", 0.12], ["C to 3 Ir; C to 2 Ir (×2)", 0.19], ["C to 2 Ir; C to 1 Ir; C to 3 Ir", 0.45]], "structure_Å": "C1 0.00 0.00 0.14; C2 -0.73 -0.92 0.97; C3 -1.78 -0.75 1.95; H4 -1.85 -1.51 2.74; C5 -2.84 0.23 1.97; H6 -3.55 0.07 2.79; C7 -3.04 1.49 1.27; H8 -3.48 2.30 1.87; C9 -2.24 1.93 0.14; Ir(s) -1.35 0.70 -1.27; Ir(s) 0.85 -1.05 -1.39; Ir(s) 1.19 1.50 -0.53; Ir(s) -2.80 -1.22 0.13; Ir(s) -0.56 -2.79 0.07; Ir(s) -4.82 0.66 0.06; Ir(s) -3.46 2.44 -1.41; Ir(s) -0.99 3.33 -0.57"}, "run_times": ["a search for a fragment's poses with the learned potential PET-MAD (81 atoms): 567 s on 16 vCPUs (AMD EPYC).", "relaxations with a learned potential, and not DFT (81 atoms): 18 s on one shared H100.", "rev-vdW-DF2 relaxation of a slab, 6 runs (72 to 81 atoms): 37 to 158 s each on 16 vCPUs (AMD EPYC, Intel Xeon).", "rev-vdW-DF2 single point on a slab, with a search for lower electronic states, 3 runs (72 to 81 atoms): 23 to 497 s each on 16 vCPUs (AMD EPYC).", "r²SCAN+rVV10 single point on a slab, with a search for lower electronic states, 2 runs (72 to 81 atoms): 120 to 178 s each on 16 vCPUs (AMD EPYC).", "optB88-vdW single point on a slab, with a search for lower electronic states, 2 runs (72 to 81 atoms): 48 to 68 s each on 16 vCPUs (AMD EPYC, Intel Xeon).", "RPBE single point on a slab, with a search for lower electronic states, 2 runs (72 to 81 atoms): 37 to 54 s each on 16 vCPUs (AMD EPYC).", "rev-vdW-DF2 force constants of an adsorbate by finite differences in the DFT code, 2 runs (81 atoms): 529 to 572 s each on 16 vCPUs (AMD EPYC)."]}